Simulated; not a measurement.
{"formula": "Cu5PS4Cl2", "space_group": "Amm2", "property": "Bader charges", "method": {"name": "r²SCAN, with Bader's analysis of the density", "program": "our DFT code", "known_error": "In our tests on over 100 crystals, our DFT code's and VASP's mean charges of an element differed by 0.01 e in the median, and by about 0.3 e at most, in perchlorates, where our DFT code's match a calculation with all the electrons."}, "notes": ["A Bader charge is not an oxidation state: in a salt it's usually smaller, and in an alloy it also counts how the atoms share the space.", "Our own script averages the atoms' charges, and gives any maximum of the density on a bond between two like atoms of a non-metal or metalloid to those atoms.", "The remaining notes are on the crystal's structure and ground state.", "r²SCAN binds monovalent Cu in halides too weakly against divalent Cu and the metal, by 0.3 to 0.5 eV for each Cu atom in our tests against measurement. So it makes the real CuCl, CuBr and CuI unstable, and halides with less Cu too stable.", "r²SCAN puts Cu's and Ag's filled d levels too high, so such a compound's gap is typically 0.6 to 1.1 eV too narrow, and can close."], "structure": {"cell": {"a": 6.869, "b": 10.42, "c": 5.725}, "sites": [["Cu", "2a", 0, 0, 0], ["Cu", "8f", 0.301, 0.1664, 0.5003], ["P", "2b", 0.5, 0, 0.9529], ["S", "4c", 0.2522, 0, 0.7459], ["S", "4e", 0.5, 0.1681, 0.1542], ["Cl", "4d", 0, 0.1648, 0.2915]], "relaxed_in": "r²SCAN", "starting_structure": "a calculated one from the Alexandria database"}, "values": {"mean_charges_e": {"Cu": 0.6, "P": 1.22, "S": -0.73, "Cl": -0.65}, "mean_basin_volumes_Å3": {"Cu": 13.1, "P": 11.3, "S": 20.3, "Cl": 23.3}}, "ground_state": {"method": "r²SCAN", "program": "our DFT code", "energy_above_hull_meV_per_atom": 46, "magnetic_order": "none"}, "run_times": {"this_property": ["Our DFT code, r²SCAN single point with Bader charges (12 atoms, 240 k-points): 54 s on 4 vCPUs (Intel Xeon)."]}}